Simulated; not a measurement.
{"formula": "La3Zn2Sn2", "space_group": "Immm", "property": "relaxed structure and formation energy", "method": {"name": "r²SCAN", "program": "dft", "known_error": "On alloys and other crystals with few anions or none in our tests, it missed measured formation enthalpies by 0.05 eV per atom and volumes by 1.5% on average. Its competing phases and elements may have used any of our builds. Put on one zero, their energies agreed within 0.13 meV per atom in nine of ten, but about one magnetic run in fifty ended in another state."}, "notes": ["A learned potential took the relaxation's first steps, and DFT finished it. No distortion of lower symmetry was looked for, except any that an order of spins or orbitals brings, so the crystal may be unstable against one.", "The values with spin–orbit coupling rest on a further run, with no atom moved and the spins started along c. All the others leave it out.", "The hull is built from a list of measured and predicted phases of these elements, in the same method. Most of those were relaxed by a learned potential and then loosely by DFT, which in a few left the potential's cell as it was.", "The states at the Fermi level are averaged over about 0.1 eV.", "A label such as La1 counts that element's sites, in the structure's order.", "The formation energy is relative to double hcp La, hcp Zn and grey Sn.", "Our list of phases has no other structure of this formula, so none was compared.", "r²SCAN puts grey tin, the reference for Sn, about 0.1 eV per atom too far below white tin, the metal (against the real difference in Mehl et al., arXiv:2010.07168). So a metal's formation energy can be about 0.1 eV too high for each Sn atom, as our fit to measured intermetallics also finds, with a wide scatter. That changes its energy above the hull only where elemental Sn is a competing phase."], "caution": "Some of these results are doubtful; see the notes after them.", "values": {"formation_energy_eV_per_atom": -0.732, "energy_above_hull_meV_per_atom": 8, "cohesive_energy_eV_per_atom": 3.77, "band_gap_eV": 0.0, "states_at_fermi_level_per_eV_per_atom": 0.57, "unenhanced_sommerfeld_coefficient_mJ_per_K2_per_mol_of_atoms": 1.34, "density_g_per_cm3": 6.5, "volume_Å3_per_atom": 28.65, "magnetic_order": "antiferromagnetic", "kind_of_order_is_decided_in_this_method": true, "net_moment_μB_per_formula_unit": 0.0, "formation_energy_with_spin_orbit_eV_per_atom": -0.735, "band_gap_with_spin_orbit_eV": 0.0, "states_at_fermi_level_with_spin_orbit_per_eV_per_atom": 0.56, "dimensions_of_bonding": 3, "is_polar": false, "nearest_neighbours_Å": {"Zn–Zn": 2.39, "Zn–Sn": 2.71, "La–Zn": 3.32}, "neighbours": {"La1": "8 Zn at 3.42 Å and 4 Sn at 3.56 Å", "La2": "2 Zn at 3.32 Å, 5 Sn (4 at 3.32 and 1 at 3.45 Å) and 6 La (4 at 4.11 and 2 at 4.23 Å)", "Zn": "1 Zn at 2.39 Å, 2 Sn at 2.71 Å and 6 La (2 at 3.32 and 4 at 3.42 Å)", "Sn": "2 Zn at 2.71 Å (111° apart) and 7 La (4 at 3.32, 1 at 3.45 and 2 at 3.56 Å)"}, "lowest_mixture_of_other_formulas": [{"formula": "La4Sn3", "space_group": "I-43d", "share_of_atoms": 0.571, "formation_energy_eV_per_atom": -0.931, "structure_is_by_analogy": true}, {"formula": "LaZn4", "space_group": "Cmcm", "share_of_atoms": 0.306, "formation_energy_eV_per_atom": -0.372, "structure_is_from": "the Materials Project"}, {"formula": "LaZnSn", "space_group": "P6_3/mmc", "share_of_atoms": 0.122, "formation_energy_eV_per_atom": -0.77, "structure_is_from": "the Materials Project"}], "energy_above_that_mixture_meV_per_atom": 8}, "structure": {"cell": {"a": 4.47, "b": 4.595, "c": 19.527}, "sites": [["La", "2a", 0, 0, 0], ["La", "4j", 0.5, 0, 0.184], ["Zn", "4i", 0, 0, 0.4387], ["Sn", "4j", 0.5, 0, 0.3605]], "relaxed_in": "r²SCAN", "before_relaxation": {"source": "a calculated one from the Alexandria database", "space_group": "Immm", "cell": {"a": 4.498, "b": 4.576, "c": 19.54}, "sites": [["La", "2a", 0, 0, 0], ["La", "4j", 0.5, 0, 0.1837], ["Zn", "4i", 0, 0, 0.4381], ["Sn", "4j", 0.5, 0, 0.3588]]}}, "notes_on_the_results": {"notes": ["The relaxed crystal is itself among the listed phases, one from Alexandria.", "Only some starts reach its moments, and DFT often gives such a metal moments that the real one lacks, so this one's may not be real."]}, "run_times": {"relaxation_and_ground_state": ["The learned potential PET-MAD, first guess at the structure, which DFT may not use (7 atoms): 10 s on 4 vCPUs (AMD EPYC).", "r²SCAN single point, 16 runs: from 11 s (7 atoms, 48 k-points, spin-polarised) to 79 s (14 atoms, 80 k-points, spin-polarised, light settings) on 4 vCPUs, summing to 10 min.", "r²SCAN single point, 3 runs (14 atoms, spin-polarised, light settings): from 18 s (100 k-points) to 27 s (120 k-points) on 16 vCPUs, summing to 70 s.", "r²SCAN relaxation, 2 runs (7 atoms, 200 k-points): 10 s (5 steps) and 20 s (spin-polarised, 6 steps) on 16 vCPUs (AMD EPYC).", "r²SCAN single point with band energies (14 atoms, 256 k-points, bands at 138 k-points, spin-polarised): 76 s on 16 vCPUs (AMD EPYC).", "r²SCAN single point with density of states (14 atoms, 50 k-points, 400-point k-mesh for the density of states, spin-polarised): 4 s on one H100 GPU.", "r²SCAN+SOC single point with density of states (14 atoms, 50 k-points, 400-point k-mesh for the density of states): 32 s on one H100 GPU.", "Together these used 89 vCPU-minutes and 35 s of an H100."]}}